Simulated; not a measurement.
{"formula": "CuZnO(AsO4)", "space_group": "Pnnm", "property": "elastic stiffness", "method": {"name": "r²SCAN, from the stresses under strains of about 1% with the atoms relaxed, at 0 K", "program": "dft", "known_error": "In our tests of r²SCAN on semiconductors and insulators without moments, the bulk modulus was typically 6% from the measured one (167 crystals), and the shear modulus 4%, mostly too high (57)."}, "notes": ["The constants are the independent ones, in Voigt's notation, with x along a and y in the plane of a and b.", "The first three moduli are a polycrystal's, as Hill's means of Reuss's and Voigt's bounds, and they give the sound speeds and the Debye temperature. The hydrostatic bulk modulus is a single crystal's, in the limit of zero pressure. The minimum conductivity is Cahill's estimate of what vibrations alone would carry in the same solid fully disordered, at high temperature, and isn't the crystal's.", "An elastically stable crystal can still have unstable vibrations.", "The remaining notes are on the crystal's structure and ground state.", "The gap of an oxide of Zn, Cd, In or tetravalent Sn in r²SCAN is often half the real one."], "values": {"bulk_modulus_GPa": 74.3, "shear_modulus_GPa": 33.8, "young_modulus_GPa": 88.1, "poisson_ratio": 0.3, "elastically_stable": true, "elastic_constants_GPa": {"C11": 105, "C12": 46.0, "C13": 53.3, "C22": 101, "C23": 52.6, "C33": 185, "C44": 21.8, "C55": 30.7, "C66": 46.0}, "density_g_per_cm3": 4.43, "hydrostatic_bulk_modulus_GPa": 71.4, "bulk_modulus_bounds_GPa": [71.4, 77.2], "shear_modulus_bounds_GPa": [32.0, 35.7], "universal_anisotropy_index": 0.65, "bulk_over_shear_modulus": 2.2, "young_moduli_along_x_y_z_GPa": [78.9, 75.1, 148], "linear_compressibilities_along_x_y_z_per_TPa": [5.75, 6.29, 1.96], "longitudinal_sound_speed_km_per_s": 5.19, "transverse_sound_speed_km_per_s": 2.76, "mean_sound_speed_km_per_s": 3.09, "debye_temperature_K": 388, "minimum_lattice_thermal_conductivity_W_per_m_K": 1.1}, "structure": {"cell": {"a": 8.566, "b": 8.685, "c": 5.723}, "sites": [["Cu", "4e", 0, 0, 0.2451], ["Zn", "4g", 0.3514, 0.1109, 0], ["As", "4g", 0.272, 0.7466, 0], ["O", "4g", 0.1155, 0.0671, 0], ["O", "4g", 0.3755, 0.5723, 0], ["O", "4g", 0.4049, 0.8898, 0], ["O", "8h", 0.1617, 0.7518, 0.239]], "relaxed_in": "r²SCAN", "starting_structure": "a calculated one from the Alexandria database"}, "ground_state": {"method": "r²SCAN", "program": "dft", "energy_above_hull_meV_per_atom": 51, "magnetic_order": "none"}, "run_times": {"this_property": ["r²SCAN relaxation in a fixed cell for the elastic constants, 7 runs (32 atoms, 128 k-points): from 39 s (6 steps) to 4.3 min (7 steps) on 16 vCPUs, summing to 9.4 min."]}}